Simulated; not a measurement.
{"formula": "SrCaMg2F8", "space_group": "I-4", "property": "phonon spectrum", "method": {"name": "harmonic phonons by finite displacements in r²SCAN", "program": "Our DFT code for the forces and phonopy 4.13 for the interpolation, with our own scripts for the force constants and sums", "known_error": "In our tests of r²SCAN, 11 of 136 crystals with a measured structure had an imaginary mode, and in 7 crystals whose lowest mode was at 20i to 73i cm⁻¹, VASP's lay within 9 cm⁻¹ of it."}, "notes": ["The force constants are from frozen waves at 4 distinct wavevectors, on a superlattice that is at least 10 Å across.", "The LO–TO splitting is from Born charges and ε∞ found by perturbation theory in our DFT code with r²SCAN.", "The optical frequencies at Γ are without the shift of the longitudinal modes.", "The zone's boundary is listed only where a wave doubles the cell.", "The dispersion's lines are in the reciprocal axes of the conventional cell, and run from Γ up to the wave that doubles the primitive cell. A point with * is interpolated, which is least sure for the lowest branches, and can make a real mode imaginary. At ζ = 0 the longitudinal modes have their shift for that direction.", "A negative frequency is an imaginary one.", "Wavevectors q are in the reciprocal axes of the conventional cell.", "The remaining notes are on the crystal's structure and ground state.", "The gap of a halide in r²SCAN is typically 25 to 35% too narrow, by our tests."], "caution": "Some of these results are doubtful; see the notes after them.", "structure": {"cell": {"a": 5.33, "c": 11.206}, "sites": [["Sr", "2a", 0, 0, 0], ["Ca", "2c", 0, 0.5, 0.25], ["Mg", "2b", 0, 0, 0.5], ["Mg", "2d", 0, 0.5, 0.75], ["F", "8g", 0.165, 0.252, 0.4089], ["F", "8g", 0.1827, 0.749, 0.8346]], "relaxed_in": "r²SCAN", "starting_structure": "a calculated one from the Alexandria database"}, "values": {"has_imaginary_modes": true, "most_imaginary_frequency_cm-1": -27, "most_imaginary_at": "q = (1/2, 0, 1/2)", "highest_frequency_cm-1": 601, "optical_frequencies_at_gamma_cm-1": [73, 73, 78, 96, 139, 145, 145, 176, 179, 179, 188, 209, 230, 243, 243, 259, 259, 265, 278, 278, 307, 307, 317, 335, 357, 439, 449, 462, 502, 502, 504, 521, 521], "highest_longitudinal_frequency_at_gamma_cm-1": 601, "frequencies_at_zone_boundary_cm-1": {"q = (1/2, 0, 1/2)": [-27, 53, 86, 99, 118, 126, 129, 141, 153, 159, 168, 170, 187, 194, 219, 226, 232, 244, 254, 255, 267, 276, 287, 309, 312, 321, 338, 351, 444, 450, 478, 488, 507, 512, 528, 585], "q = (0, 0, 1)": [27, 27, 71, 71, 78, 92, 122, 122, 145, 162, 164, 164, 189, 206, 210, 210, 216, 231, 269, 278, 283, 283, 297, 297, 305, 305, 369, 371, 445, 450, 501, 501, 527, 527, 529, 531], "q = (1/2, 1/2, 0)": [80, 83, 85, 104, 111, 121, 130, 131, 141, 147, 153, 164, 176, 181, 192, 221, 252, 254, 262, 263, 273, 281, 311, 318, 320, 328, 330, 346, 437, 442, 481, 485, 517, 527, 530, 540]}, "dispersion_cm-1": {"(ζ, 0, 0)": {"ζ = 0": [0, 0, 0, 73, 78, 96, 124, 139, 145, 148, 176, 179, 179, 188, 209, 230, 243, 244, 259, 265, 276, 278, 306, 307, 317, 326, 335, 357, 439, 449, 462, 502, 504, 519, 521, 601], "ζ = 1/3*": [-24, 51, 72, 106, 110, 119, 130, 139, 148, 159, 163, 176, 182, 189, 210, 212, 239, 250, 260, 265, 270, 281, 289, 309, 312, 321, 331, 353, 444, 451, 472, 490, 507, 512, 525, 594], "ζ = 1/2*": [-20, 53, 77, 98, 119, 127, 131, 141, 149, 155, 162, 184, 188, 202, 213, 219, 234, 241, 252, 259, 266, 281, 286, 310, 314, 321, 328, 356, 444, 451, 477, 488, 506, 512, 529, 585], "ζ = 1": [27, 27, 71, 71, 78, 92, 122, 122, 145, 162, 164, 164, 189, 206, 210, 210, 216, 231, 269, 278, 283, 283, 297, 297, 305, 305, 369, 371, 445, 450, 501, 501, 527, 527, 529, 531]}, "(ζ, ζ, 0)": {"ζ = 0": [0, 0, 0, 73, 78, 96, 124, 139, 145, 148, 176, 179, 179, 188, 209, 230, 243, 244, 259, 265, 276, 278, 306, 307, 317, 326, 335, 357, 439, 449, 462, 502, 504, 519, 521, 601], "ζ = 1/4*": [44, 58, 83, 86, 99, 123, 128, 136, 155, 157, 164, 172, 182, 196, 200, 214, 228, 254, 257, 268, 279, 288, 295, 304, 309, 323, 337, 349, 443, 448, 475, 493, 509, 511, 524, 584], "ζ = 1/2": [80, 83, 85, 104, 111, 121, 130, 131, 141, 147, 153, 164, 176, 181, 192, 221, 252, 254, 262, 263, 273, 281, 311, 318, 320, 328, 330, 346, 437, 442, 481, 485, 517, 527, 530, 540]}, "(0, 0, ζ)": {"ζ = 0": [0, 0, 0, 73, 73, 79, 131, 139, 145, 145, 176, 179, 179, 204, 209, 243, 243, 246, 259, 259, 266, 278, 278, 307, 307, 331, 357, 380, 439, 449, 502, 502, 504, 521, 521, 551], "ζ = 1/2*": [31, 31, 65, 65, 75, 83, 108, 141, 141, 164, 164, 176, 181, 192, 224, 224, 227, 236, 252, 273, 273, 290, 290, 306, 306, 314, 362, 377, 442, 450, 502, 502, 512, 524, 524, 545], "ζ = 1": [27, 27, 71, 71, 78, 92, 122, 122, 145, 162, 164, 164, 189, 206, 210, 210, 216, 231, 269, 278, 283, 283, 297, 297, 305, 305, 369, 371, 445, 450, 501, 501, 527, 527, 529, 531]}}, "density_of_states": {"bin_width_cm-1": 40, "percent_of_modes": [1, 5, 9, 11, 11, 8, 12, 11, 7, 1, 1, 7, 8, 4, 2, 0], "percent_imaginary": 0.5}, "mean_frequency_cm-1": null, "zero_point_energy_meV_per_atom": null, "vibrational_entropy_J_per_K_mol_atoms": null, "isochoric_heat_capacity_J_per_K_mol_atoms": null}, "ground_state": {"method": "r²SCAN", "program": "our DFT code", "energy_above_hull_meV_per_atom": 67, "magnetic_order": "none"}, "notes_on_the_results": {"notes": ["There are imaginary modes at 1 of the 4 wavevectors that were calculated. The lowest calculated mode is 27i cm⁻¹ at q = (1/2, 0, 1/2). It has 63% of its kinetic energy on F, 18% on Mg and 11% on Sr. F moves furthest. So the crystal would distort at 0 K, unless zero-point motion prevents it. Heat can make such a structure stable, which harmonic phonons can't show.", "The sums over the modes don't count as values, since they need every mode to be real. With every imaginary mode, which is 0.5% of all, taken as a real one of the same size, the sums over the zone give a mean frequency of 269 cm⁻¹, a zero-point energy of 50.0 meV per atom, and at 298 K an entropy of 25.1 and a heat capacity of 21.2 J/(K·mol of atoms). The lowest gap in the spectrum runs from 380 to 437 cm⁻¹."]}, "run_times": {"this_property": ["Our DFT code, r²SCAN single point, 85 runs: from 11 s (12 atoms, 72 k-points) to 35 s (24 atoms, 36 k-points) on 4 vCPUs (AMD EPYC), summing to 36 min.", "Our DFT code, r²SCAN DFPT permittivity and Born charges with their ground state (12 atoms, 75 k-points, further k-points of its own for the field's response): 10 s on 16 vCPUs (AMD EPYC).", "phonopy, phonon spectrum and thermal properties from given force constants (12 atoms): 5 s on 4 vCPUs (AMD EPYC).", "phonopy, phonon density of states from given force constants (12 atoms): 9 s on 4 vCPUs (Intel Xeon).", "phonopy, phonon dispersion from given force constants (12 atoms): 2 s on 4 vCPUs (Intel Xeon).", "Together these used 2.5 vCPU-hours."]}}